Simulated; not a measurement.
{"formula": "Y3RuBr3", "space_group": "P2_1/m", "property": "plasma frequency and Fermi velocity", "method": {"name": "r²SCAN+rVV10", "program": "The DFT code and BoltzTraP2 26.3.1", "known_error": "In our tests on 28 metals, its plasma frequencies missed the measured ones by 13% in the median and were mostly too high, most of all in the magnets Fe and FeSn, at 1.7 and 2.6 times the measured."}, "notes": ["BoltzTraP2 interpolated the bands from 392 irreducible k-points. The sums over the Fermi surface are at 300 K, without spin–orbit coupling. The plasma frequency is Drude's, unscreened. All electrons are taken to have one mean free path λ, which isn't calculated. Correlations that make electrons heavier are left out."], "caution": "Some of these results are doubtful; see the notes after them.", "structure": {"cell": {"a": 8.308, "b": 4.052, "c": 11.71, "beta": 93.35}, "sites": [["Y", "2e", 0.1084, 0.25, 0.3334], ["Y", "2e", 0.1428, 0.25, 0.862], ["Y", "2e", 0.7248, 0.25, 0.8902], ["Ru", "2e", 0.056, 0.25, 0.0985], ["Br", "2e", 0.1366, 0.25, 0.6008], ["Br", "2e", 0.5683, 0.25, 0.133], ["Br", "2e", 0.6452, 0.25, 0.6326]], "relaxed_in": "r²SCAN+rVV10", "starting_structure": "a calculated one from the Alexandria database"}, "values": {"plasma_frequency_eV": 0.69, "rms_fermi_velocity_1e5_m_per_s": 1.37, "resistivity_times_mean_free_path_1e-16_ohm_m2": 159, "lowest_plasma_frequency_eV": 0.37, "highest_plasma_frequency_eV": 0.9, "resistivity_times_mean_free_path_along_best_axis_1e-16_ohm_m2": 103, "resistivity_times_mean_free_path_along_worst_axis_1e-16_ohm_m2": 405}, "ground_state": {"method": "r²SCAN+rVV10", "program": "dft", "energy_above_hull_meV_per_atom": 7, "magnetic_order": "none"}, "notes_on_the_results": {"notes": ["The plasma frequency is 0.90 eV along b, 0.69 along a and 0.37 normal to the ab plane, with a root mean square of 0.69. On their own k-mesh, these sums have 0.27 states per eV and atom at the Fermi level.", "The resistivity times λ is 103 × 10⁻¹⁶ Ω m² along b, 150 along a and 405 normal to the ab plane, with a harmonic mean of 159.", "In this method it has few carriers, whose number rests on a slight overlap of the bands, so these figures are only rough.", "The remaining notes are on the crystal's structure and ground state.", "Learned potentials relaxed some other structures of this formula and put them higher, and DFT didn't calculate them, so one may still be lower."]}, "run_times": {"this_property": ["r²SCAN+rVV10 single point with band energies, 5 runs (14 atoms, 120 k-points): from 10 s (bands at 154 k-points) to 38 s (bands at 320 k-points) on 16 vCPUs, summing to 2.1 min.", "BoltzTraP2, band interpolation and Boltzmann transport, 3 runs (14 atoms, 5 bands): from 2 s (154 irreducible k-points) to 4 s (392 irreducible k-points) on 4 vCPUs (AMD EPYC), summing to 9 s.", "Together these used 35 vCPU-minutes."]}}